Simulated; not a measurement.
{"formula": "BaBiO2(NO3)", "space_group": "Cm", "property": "second-order optical susceptibility", "method": {"name": "r²SCAN perturbation theory to third order, for the electrons at low frequency with the ions held", "program": "The DFT code, with our own scripts for the figures over directions", "known_error": "In our tests on 17 crystals with gaps over 1.5 eV in r²SCAN, a main entry was typically 15% from the one measured with infrared light and at worst 3 times it, in NaNO₂, and small entries were far rougher."}, "notes": ["The response has local fields but no excitons, and keeps r²SCAN's own gap, which is about 2.5 eV on its k-mesh, though a mesh can miss the band edges.", "d is half of χ⁽²⁾, in Voigt's notation with x, y and z along a, b and c. Symmetry, and Kleinman's at low frequency, gives the entries that aren't listed, and all change sign in the inverted crystal.", "A powder's d is Kurtz and Perry's root mean square over orientations, which ignores phase matching. The largest d is a size, without its sign.", "Where a cation has a lone pair, as Pb, Bi and Sn can, r²SCAN can greatly overstate the polar distortion, as it did in PbTiO₃ and Sn₂P₂S₆.", "The tests that give the known error had no compound of Bi.", "The values leave out spin–orbit coupling."], "caution": "Some of these results are doubtful; see the notes after them.", "values": {"powder_d_pm_per_V": 2.88, "largest_d_with_pump_and_harmonic_polarised_alike_pm_per_V": 4.5, "light_polarised_for_that_d": "at θ = 68° from z and φ = 58° from x", "d_pm_per_V": {"d32": -2.8, "d11": -2.77, "d12": -2.43, "d13": 0.65, "d33": -0.64, "d31": -0.38}, "refractive_indices_for_light_polarised": {"at θ = 1° from z and φ = 0° from x": 1.797, "along b": 1.812, "along a": 1.907}, "miller_ratio_pm_per_V": 0.213}, "structure": {"cell": {"a": 5.741, "b": 15.434, "c": 6.007, "beta": 90.62}, "sites": [["Ba", "4b", 0, 0.1521, 0], ["Bi", "4b", -0.0065, 0.3138, 0.4985], ["N", "2a", 0.4594, 0, 0.0297], ["N", "2a", 0.9763, 0, 0.5332], ["O", "2a", 0.0717, 0, 0.7238], ["O", "2a", 0.2788, 0, 0.1454], ["O", "4b", 0.0472, 0.4293, 0.972], ["O", "4b", 0.2421, 0.2496, 0.7216], ["O", "4b", 0.2443, 0.2515, 0.2758], ["O", "4b", 0.4291, 0.4295, 0.4418]], "relaxed_in": "r²SCAN", "starting_structure": "a calculated one from the Alexandria database"}, "ground_state": {"method": "r²SCAN", "program": "dft", "energy_above_hull_meV_per_atom": 0, "magnetic_order": "none"}, "notes_on_the_results": {"notes": ["Miller's ratio is the powder's d over the cube of the mean linear susceptibility. The run bounds its own numerical error at 0.01 pm/V in an entry of d.", "A polar vibration, at 15 cm⁻¹, is too near zero to tell whether the crystal would distort.", "The remaining notes are on the crystal's structure and ground state.", "Without spin–orbit coupling, a wide gap in r²SCAN of an oxide of Bi is typically within about 10% of the measured edge of absorption."]}, "run_times": {"this_property": ["r²SCAN DFPT Raman tensors and χ⁽²⁾ with their ground state (16 atoms, 4×4×4 k-mesh, 5×5×5 k-mesh for the density and further k-points of its own for the field's response): 59 s on 16 vCPUs (AMD EPYC)."]}}